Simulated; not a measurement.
{"formula": "Ni5Ir", "space_group": "C2/m", "property": "electric field gradients and quadrupole couplings", "method": {"name": "r²SCAN", "program": "our DFT code", "known_error": "These runs use our DFT code's usual PAW data, as the ground state did."}, "notes": ["The gradients are for atoms at rest. Vzz is the tensor's principal value of largest size. A coupling is the size of eQVzz/h, for the isotope's tabulated quadrupole moment Q (Stone, IAEA, INDC(NDS)-0833, 2021). A site's number counts its element's sites in the structure's order.", "Spin–orbit coupling is left out, which can move the gradients at and beside Ir. In our tests it moved some heavy elements' by next to nothing, and Bi's in Bi₂Se₃ by over half.", "The gradients are those of the magnetic state, whose order, uneven filling of the orbitals or slight distortion can give a site a gradient or an asymmetry that the structure's symmetry forbids. Where it makes a site's atoms differ, the largest is given. An NQR line leaves out the hyperfine field of that order, which would split it.", "The remaining notes are on the crystal's structure and ground state.", "The magnetic orders were compared without spin–orbit coupling, which is strong on Ir, and can change which is lowest.", "r²SCAN can give a metal moments that are too large, or that the real one lacks, and can choose the wrong order."], "caution": "Some of these results are doubtful; see the notes after them.", "values": {"sites": {"Ni1": {"Vzz_1e21_V_per_m2": 2.22, "asymmetry": 0.3, "isotope": "61Ni", "quadrupole_coupling_size_MHz": 8.7, "highest_NQR_line_MHz": 4.41}, "Ni2": {"Vzz_1e21_V_per_m2": 2.36, "asymmetry": 0.42, "isotope": "61Ni", "quadrupole_coupling_size_MHz": 9.23, "highest_NQR_line_MHz": 4.75}, "Ni3": {"Vzz_1e21_V_per_m2": -1.56, "asymmetry": 0.63, "isotope": "61Ni", "quadrupole_coupling_size_MHz": 6.12, "highest_NQR_line_MHz": 3.26}, "Ir": {"Vzz_1e21_V_per_m2": -2.39, "asymmetry": 0.1, "Vzz_axis": "at 12° to its shortest bond (to Ni)", "isotope": "191Ir", "quadrupole_coupling_size_MHz": 47.1, "highest_NQR_line_MHz": 23.6}}}, "structure": {"cell": {"a": 7.957, "b": 3.57, "c": 5.031, "beta": 108.52}, "sites": [["Ni", "2a", 0, 0, 0], ["Ni", "4i", 0.3329, 0, 0.1612], ["Ni", "4i", 0.3339, 0, 0.6713], ["Ir", "2c", 0, 0, 0.5]], "relaxed_in": "r²SCAN", "starting_structure": "a calculated one from the Alexandria database"}, "ground_state": {"method": "r²SCAN", "program": "our DFT code", "energy_above_hull_meV_per_atom": 15, "magnetic_order": "ferromagnetic"}, "notes_on_the_results": {"notes": ["At Ir, a coarser mesh of k-points changes the gradient by 6%.", "By Löwdin's projections in our DFT code, Ir's d orbitals hold 8.11 electrons, and dxy + dx²−y² − (dxz + dyz)/2 − dz² is 0.00, with z along the axis of Vzz. These counts move charge from anions to cations, so they compare only between sites with like neighbours, and to about 0.03 electron. A positive imbalance makes Vzz more positive, but uneven p orbitals, which aren't counted, often outweigh it.", "The gradient at Ir is less sure than the known error says.", "The gradient at Ni1, Ni2 and Ni3 is less sure than the known error says. In our repeats of gradients over 0.3 × 10²¹ V/m² that passed our other checks, our DFT code's and VASP's sizes differed by over a quarter at 17 of 48 sites of Ni, against 4% of the sites of most other elements.", "At Ni1, Ni2 and Ni3, a coarser mesh of k-points may change the gradient by up to a quarter, or by 0.04 × 10²¹ V/m² where it is small."]}, "run_times": {"this_property": ["Our DFT code, r²SCAN single point with electric field gradients (6 atoms, 5,808 k-points, spin-polarised): 96 s on 16 vCPUs (Intel Xeon).", "Our DFT code, r²SCAN single point with electric field gradients on a coarser k-mesh as a check (6 atoms, 3,159 k-points, spin-polarised): 1.9 min on 16 vCPUs (Intel Xeon).", "Our DFT code, r²SCAN single point (6 atoms, 1,470 k-points, spin-polarised): 57 s on 16 vCPUs (AMD EPYC).", "Together these used 72 vCPU-minutes."]}}